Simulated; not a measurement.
{"formula": "Rb3Au7", "space_group": "Cmmm", "property": "Bader charges", "method": {"name": "r²SCAN, with Bader's analysis of the density", "program": "our DFT code", "known_error": "In our tests on over 100 crystals, our DFT code's and VASP's mean charges of an element differed by 0.01 e in the median, and by about 0.3 e at most, in perchlorates, where our DFT code's match a calculation with all the electrons."}, "notes": ["Sites are numbered by element in the order of the structure's list, and are given only where an element's atoms differ by 0.05 e or more.", "A Bader charge is not an oxidation state: in a salt it's usually smaller, and in an alloy it also counts how the atoms share the space.", "Our own script averages the atoms' charges, and gives any maximum of the density on a bond between two like atoms of a non-metal or metalloid to those atoms.", "Electrons between the atoms, as in an electride, count as an atom's unless the density has a maximum there.", "The values leave out spin–orbit coupling."], "structure": {"cell": {"a": 5.613, "b": 13.428, "c": 7.308}, "sites": [["Rb", "2a", 0, 0, 0], ["Rb", "4j", 0, 0.1631, 0.5], ["Au", "2c", 0.5, 0, 0.5], ["Au", "4e", 0.25, 0.25, 0], ["Au", "8n", 0, 0.3919, 0.1966]], "relaxed_in": "r²SCAN", "starting_structure": "a measured one from the Crystallography Open Database"}, "values": {"mean_charges_e": {"Rb": 0.78, "Au": -0.33}, "charges_of_unlike_sites_e": {"Au1": -0.39, "Au2": -0.24, "Au3": -0.37}, "mean_basin_volumes_Å3": {"Rb": 27.6, "Au": 27.5}}, "ground_state": {"method": "r²SCAN", "program": "our DFT code", "energy_above_hull_meV_per_atom": 0, "magnetic_order": "none"}, "run_times": {"this_property": ["Our DFT code, r²SCAN single point with Bader charges (10 atoms, 320 k-points): 31 s on 4 vCPUs (AMD EPYC)."]}}